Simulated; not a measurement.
{"formula": "RhPt6Cu2", "space_group": "P4_2/mnm", "property": "plasma frequency and Fermi velocity", "method": {"name": "r²SCAN", "program": "The DFT code and BoltzTraP2 26.3.1", "known_error": "In our tests on 28 metals, its plasma frequencies missed the measured ones by 13% in the median and were mostly too high, most of all in the magnets Fe and FeSn, at 1.7 and 2.6 times the measured."}, "notes": ["BoltzTraP2 interpolated the bands from 3600 irreducible k-points. The sums over the Fermi surface are at 300 K, without spin–orbit coupling. The plasma frequency is Drude's, unscreened. All electrons are taken to have one mean free path λ, which isn't calculated. Correlations that make electrons heavier are left out."], "values": {"plasma_frequency_eV": 3.05, "rms_fermi_velocity_1e5_m_per_s": 2.18, "resistivity_times_mean_free_path_1e-16_ohm_m2": 13.3, "lowest_plasma_frequency_eV": 2.91, "highest_plasma_frequency_eV": 3.12, "resistivity_times_mean_free_path_along_best_axis_1e-16_ohm_m2": 13.0, "resistivity_times_mean_free_path_along_worst_axis_1e-16_ohm_m2": 13.7}, "structure": {"cell": {"a": 8.219, "c": 3.83}, "sites": [["Rh", "2a", 0, 0, 0], ["Pt", "4f", 0.3386, 0.3386, 0], ["Pt", "8i", 0.0018, 0.6722, 0], ["Cu", "4g", 0.3316, 0.6684, 0]], "relaxed_in": "r²SCAN", "starting_structure": "a calculated one from the Alexandria database"}, "ground_state": {"method": "r²SCAN", "program": "dft", "energy_above_hull_meV_per_atom": 44, "magnetic_order": "none"}, "notes_on_the_results": {"notes": ["The plasma frequency is 3.12 eV in the ab plane and 2.91 along c, with a root mean square of 3.05. On their own k-mesh, these sums have 1.08 states per eV and atom at the Fermi level.", "The resistivity times λ is 13.0 × 10⁻¹⁶ Ω m² in the ab plane and 13.7 along c, with a harmonic mean of 13.3."]}, "run_times": {"this_property": ["r²SCAN single point with band energies, 19 runs (18 atoms, 160 k-points): from 14 s (bands at 42 k-points) to 1.7 min (bands at 320 k-points) on 16 vCPUs, summing to 19 min.", "BoltzTraP2, band interpolation and Boltzmann transport, 5 runs (18 atoms): from 4 s (17 bands, 42 irreducible k-points) to 25 s (18 bands, 1,368 irreducible k-points) on 4 vCPUs (AMD EPYC), summing to 45 s.", "BoltzTraP2, band interpolation and Boltzmann transport (18 atoms, 18 bands, 3,600 irreducible k-points): 72 s on 32 vCPUs (Intel Xeon).", "Together these used 5.9 vCPU-hours."]}}